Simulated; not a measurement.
{"formula": "Sr3In2P4", "space_group": "Pnnm", "property": "point defect", "of": {"defect": "Sn on In's site"}, "method": {"name": "r²SCAN+rVV10 supercell at one k-point, searched from several starting structures in PBEsol, corrected for its size, and set against HSE06's band edges", "program": "VASP 6.6.1, with our DFT code for the band edges and the permittivity, and pydefect 0.10.1 for the correction"}, "notes": ["Charges from +1 to −1 were calculated, in a supercell of 72 atoms whose images lie 11.0 Å apart. There, at one mean-value k-point, away from Γ, VASP relaxed eleven defect structures with PBEsol, and then, with r²SCAN+rVV10, the best at each charge that the defect held. A relaxation stops, often at its first step in the second functional, once it is predicted to gain under 4 meV more in the first or 8 meV in the second, and that gain is counted. One that runs out of steps may have up to 50 meV left. The size correction (after Kumagai and Oba) uses a static permittivity of 14.8 to 17.5 by axis.", "Only the nearest neighbours are listed, so longer bonds may be left out."], "caution": "Some of these results are doubtful; see the notes after them.", "structure": {"cell": {"a": 6.849, "b": 16.289, "c": 4.297}, "sites": [["Sr", "2a", 0, 0, 0], ["Sr", "4g", 0.2883, 0.1985, 0], ["In", "4g", 0.1341, 0.4146, 0], ["P", "4g", 0.2388, 0.5676, 0], ["P", "4g", 0.2453, 0.8339, 0]], "relaxed_in": "r²SCAN+rVV10", "starting_structure": "a calculated one from the Materials Project"}, "values": {"host_band_gap_eV": 1.33, "stable_charges": [1, 0], "further_charges_may_be_stable": true, "transition_levels": [{"charges": "+1/0", "above_valence_band_eV": null, "below_conduction_band_eV": null}], "formation_energy_with_fermi_level_at_valence_band_top_eV": {"+1": -0.4, "0": null, "-1": 2.4}, "formation_energy_with_fermi_level_in_mid_gap_eV": 0.26, "growth_for_these_energies": {"favours_the_defect": "most", "chemical_potentials_from_elements_at_0_K_eV": {"Sn": -0.02, "In": -0.35}, "in_equilibrium_with": ["solid Sr₃Sn₂P₄ from the Materials Project"]}, "unpaired_electrons": {"+1": 0, "0": 1}}, "ground_state": {"method": "r²SCAN+rVV10", "program": "our DFT code", "energy_above_hull_meV_per_atom": 0, "magnetic_order": "none"}, "notes_on_the_results": {"notes": ["Aligned by the mean electrostatic potential, HSE06's valence-band top lies 0.27 eV below r²SCAN+rVV10's, and its conduction-band bottom 0.09 eV above r²SCAN+rVV10's, whose gap is 0.97 eV with the supercell's settings. Unless it is said below, a deep level stays put while those edges move, so its depth changes by that edge's shift.", "It isn't known whether the defect can turn negative.", "At a charge of +1, it has 4 P at 2.50 to 2.59 Å, where In had 4 P at 2.57 to 2.65 Å. At a charge of 0 the defect has the localised electron. 29% of its orbital is on one Sn, with 39% in all on three P nearby. The Sn's 4 bonds to P, of 2.50 to 2.59 Å, lengthen by between 0.08 and 0.15 Å.", "At a charge of −1 it or the atoms near it can rearrange, but the best such structure that was found misses being stable by 0.28 eV where it comes nearest: it has 4 P at 2.62 to 2.93 Å, where In had 4 P at 2.57 to 2.65 Å.", "These further numbers aren't settled. The distortion that traps the electron costs 0.41 eV, so that its light would peak at 0.79 eV.", "At a charge of 0 the electron is loosely trapped. In our tests such ones came out up to 1.1 eV deeper than in HSE06, so that charge's energy and levels aren't settled.", "These numbers aren't settled, and are only for information. With the Fermi level at the valence-band top, the formation energy came out at 0.80 eV at a charge of 0. A localised carrier's energy is from an orbital of the distorted cell without it, and moves with its band edge from r²SCAN to HSE06. Counted from the valence-band top, the runs put the level (+1/0) at 1.20 eV.", "With the Fermi level less than 0.40 eV above the valence-band top its energy is below zero, so it would form until it had pushed the Fermi level back.", "The remaining notes are on the crystal's structure and ground state.", "Learned potentials relaxed some other structures of this formula and put them higher, and DFT didn't calculate them, so one may still be lower.", "At its size, the gap in r²SCAN+rVV10 is typically 20 to 40% too narrow, by our tests, and can be under half the real one."], "on_the_method": {"known_error": "Twenty donors' levels were 0.15 eV from measured ones on average, but the seven deeper than 0.1 eV were 0.4 off and the worst 1.4; formation energies were 0.5 eV off for Schottky and Frenkel pairs, nearly all in halides, and a like calculation of neutral oxygen vacancies was 0.8 eV off."}}, "run_times": {"this_property": ["Our DFT code, r²SCAN single point, 2 runs (18 atoms): 14 s (24 k-points) and 25 s (84 k-points) on 4 vCPUs (AMD EPYC).", "Our DFT code, r²SCAN single point with band energies (18 atoms, 24 k-points, bands at 44 k-points): 10 s on 16 vCPUs (AMD EPYC).", "Our DFT code, r²SCAN single point with band energies (18 atoms, 24 k-points, bands at 4 k-points): 10 s on 4 vCPUs (AMD EPYC).", "Our DFT code, HSE06 single point (18 atoms, 30 k-points): 86 s on 32 vCPUs (AMD EPYC).", "Our DFT code, r²SCAN single point with band energies (18 atoms, 64 k-points, bands at 4 k-points): 21 s on 4 vCPUs (AMD EPYC).", "Our DFT code, r²SCAN DFPT Γ-point phonons, permittivity and Born charges with their ground state (18 atoms, 48 k-points, 234-point k-mesh for the density and further k-points of its own for the field's response): 3.0 min on 16 vCPUs (AMD EPYC).", "pydefect, finite-size charge corrections, 16 runs: 2 to 4 s each on 4 vCPUs (AMD EPYC), summing to 42 s.", "Its runs, timed or not, include those on the perfect crystal, and any on an element, but not those behind its hull of competing phases."]}}